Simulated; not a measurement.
{"formula": "RhSbS3", "space_group": "Pnma", "property": "self-trapping of a carrier as a small polaron", "of": {"carrier": "electron"}, "method": {"name": "r²SCAN supercell at one k-point, searched from several distortions in PBEsol, with the carrier's self-interaction avoided by taking its energy from an orbital of the distorted, neutral cell and its forces from a run with a twentieth of it", "program": "VASP 6.6.1, with our DFT code for the permittivities", "known_error": "In 34 cases in oxides and halides, of which only three were free holes, it agreed with measurement on whether a carrier traps itself."}, "notes": ["A starting distortion around a single atom was calculated for Rh and Sb, and for no other element.", "Only a few of the crystal's bonds and sites were distorted, so a trap elsewhere isn't ruled out.", "The values leave out spin–orbit coupling."], "caution": "The crystal's structure or ground state is in some doubt; see the notes after the results.", "structure": {"cell": {"a": 8.754, "b": 3.666, "c": 12.498}, "sites": [["Rh", "4c", 0.1637, 0.25, 0.048], ["Sb", "4c", 0.0108, 0.25, 0.6697], ["S", "4c", 0.1745, 0.25, 0.4948], ["S", "4c", 0.2989, 0.25, 0.2109], ["S", "4c", 0.4952, 0.25, 0.6014]], "relaxed_in": "r²SCAN", "starting_structure": "a calculated one from the Alexandria database"}, "values": {"trapping_energy_eV": 0.0}, "ground_state": {"method": "r²SCAN", "program": "our DFT code", "energy_above_hull_meV_per_atom": 12, "magnetic_order": "none"}, "notes_on_the_results": {"notes": ["The supercell has 60 atoms, and its images lie 9.5 Å apart. In that cell, at one mean-value k-point, away from Γ, VASP relaxed five starting distortions with PBEsol, in which none bound the electron, and then the likeliest of them with r²SCAN. In r²SCAN, at that k-point, the undistorted cell's lowest empty orbital is 47% on Rh, 32% on S and 21% on Sb, counting only what lies within spheres about the atoms, which would miss much of it if it is s-like.", "No self-trapped electron was found. From the likeliest starting structure it spread too far to count as localised in both functionals, even when the forces that it exerts on the atoms were artificially increased. So the trapping energy is given as 0. A large polaron, wider than the cell, isn't ruled out.", "The remaining notes are on the crystal's structure and ground state.", "Without spin–orbit coupling, a narrow gap in r²SCAN of a compound of Sb, Te, Hg or Tl can be too wide as well as too narrow."]}, "run_times": {"this_property": ["Our DFT code, r²SCAN single point (20 atoms, 30 k-points): 11 s on 4 vCPUs (Intel Xeon).", "Our DFT code, r²SCAN DFPT Γ-point phonons, permittivity and Born charges with their ground state (20 atoms, 60 k-points, further k-points of its own for the field's response): 1.9 min on 16 vCPUs (AMD EPYC).", "pydefect, finite-size charge corrections: 3 s on 4 vCPUs (Intel Xeon)."]}}